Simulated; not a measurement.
{"property": "charge levels of a point defect", "host": "silicon", "formula": "Si", "space_group": "Fd-3m", "defect": "N on a site of Si", "symbol": "N_Si", "method": "The defects' values and the gaps are calculated by DFT, and not measured. The main ones are the hybrid HSE06's, with r²SCAN's beside them where those were obtained. The program is the DFT code, a plane-wave PAW code, at 420 eV, with one mean-value k-point in each supercell. In every functional the cell is held at r²SCAN's lattice, and the host's sites and the distances between them are r²SCAN's. At each charge r²SCAN relaxed many starts in the small cell (sites, bonds made or broken, spins and random moves), and the best of those in the main cell. HSE06 then relaxed the best few at the charges that might be stable, with further starts where a carrier might settle on one atom. In the main cell the lowest states' energies add r²SCAN's change from that k-point to a 2×2×2 mesh. Charged cells have Kumagai and Oba's correction (Phys. Rev. B 89, 195205), by our own code, with the static permittivity. Band edges are the perfect crystal's in the same functional, a hybrid's from a coarse mesh plus r²SCAN's change to a fine one, and they aren't shifted to the measured gap. As a check of the size, r²SCAN's lowest structures were relaxed again in the large cell. There is no spin–orbit coupling, dispersion term or vibrational energy. Each run's spin is collinear and fixed. Open shells with no net spin were tried only on dangling bonds in a covalent crystal, or where some moments had turned over by themselves. Holes on separate anions were mostly tried only with parallel spins, so their net spin is undecided.", "known_error": "Against 60 measured levels of pairs, most of them in Si and none a deep one in an oxide, this method's HSE06 missed by 0.09 eV on average and by at most 0.42, so close levels or spins may be in the wrong order, and 14 of the 60 came out metastable or at or beyond a band's edge. Against 18 measured binding energies HSE06 missed by 0.21 eV on average and by at most 0.74, nearly always binding too strongly. Other functionals' values weren't checked against measurements. Levels in wide-gap oxides and nitrides are probably less sure, since they move with the share of exact exchange. The large cell moved about 95% of r²SCAN's levels and bindings by 0.09 eV or less, though it tends to move a layered host's further. Searching 61 defects again, with three times the random moves, found a lower state in HSE06 for 5 of them, by 0.2 to 0.5 eV, and at 7 of 183 stable charges.", "definitions": "Each charge has the lowest sites, shape and spin that were found for it, so a level may join states on unlike sites. Levels are thermodynamic. Stable charges, structures and unlabelled values are HSE06's. A level at or just beyond an edge is of a localised state, and may lie inside the real gap, above all where HSE06's is too narrow. Another functional's values are for the same charges, from its own valence band, and may lie outside its own gap. They're left out where no such state was obtained in it, or its lowest isn't counted. A state isn't counted if a carrier has over 30% of its weight spread on the far half of the atoms, so shallow, hydrogen-like levels are missing, and such a donor or acceptor shows as charged across the gap. Nor is one in which the host breaks down at an extreme charge, by joining its anions with more holes than the parts bring or by further atoms leaving their sites, though most that have a milder charge's shape do count, as do most pairs with v_O at +2. Such states weren't searched in full. A state's energy is its cell's less the perfect cell's, with its electrons exchanged at the valence band's top and no reservoir for its atoms. Its nearest atoms are in Å from its middle. An atom's moment is the spin in its share of the cell, which can be a neighbour's dangling bond's. A small v is a vacancy.", "notes_with_values_in_HSE06_unless_they_name_another_method": [], "band_gap_eV": {"HSE06": 1.14, "r2SCAN": 0.77}, "stable_charges_in_HSE06": [1, 0, -1], "charge_transition_levels": [{"transition": "(+1/0)", "above_valence_band_eV": {"HSE06": 0.47, "r2SCAN": 0.17, "r2SCAN_in_the_large_cell": 0.17}, "below_conduction_band_in_HSE06_eV": 0.68}, {"transition": "(0/-1)", "above_valence_band_eV": {"HSE06": 0.93, "r2SCAN": 0.68, "r2SCAN_in_the_large_cell": 0.67}, "below_conduction_band_in_HSE06_eV": 0.22}], "states": [{"method": "HSE06, with r²SCAN's change to the finer mesh in its energy", "charge": 1, "stable_for_fermi_levels_eV": [0.0, 0.47], "net_spin_μB": 0, "structure": "One N lies on a 4-fold site of Si, with 4 Si at 2.02 Å.", "energy_eV": {"HSE06": 253.741}, "of_which_Kumagai_Oba_correction_eV": 0.075, "nearest_atoms": ["N 0.00 0.00 0.00", "Si 1.16 -1.16 -1.16", "Si 1.16 1.16 1.16", "Si -1.17 -1.17 1.16", "Si -1.17 1.17 -1.17"], "next_state_found": {"method": "HSE06, with r²SCAN's change to the finer mesh in its energy", "higher_by_eV": {"HSE06": 0.26}, "net_spin_μB": 0, "structure": "One N lies 0.40 Å from a 4-fold site of Si, with 3 Si at 1.87 Å."}}, {"method": "HSE06, with r²SCAN's change to the finer mesh in its energy", "charge": 0, "stable_for_fermi_levels_eV": [0.47, 0.93], "net_spin_μB": 1, "structure": "One N lies 0.58 Å from a 4-fold site of Si, with 3 Si at 1.84 Å. Its largest moments, in μB, are 0.56 on Si.", "energy_eV": {"HSE06": 254.208}, "of_which_Kumagai_Oba_correction_eV": 0, "nearest_atoms": ["N 0.00 0.00 0.00", "Si 1.35 0.88 0.89", "Si -0.89 0.88 -1.35", "Si -0.88 -1.35 0.88", "Si 1.80 -1.81 -1.80"], "next_state_found": {"method": "HSE06, with r²SCAN's change to the finer mesh in its energy", "higher_by_eV": {"HSE06": 0.25}, "net_spin_μB": 1, "structure": "One N lies on a 4-fold site of Si, with 4 Si at 2.00 to 2.02 Å. Its largest moments, in μB, are 0.11 on Si, 0.11 on Si and 0.10 on Si."}}, {"method": "HSE06, with r²SCAN's change to the finer mesh in its energy", "charge": -1, "stable_for_fermi_levels_eV": [0.93, 1.14], "net_spin_μB": 0, "structure": "One N lies 0.78 Å from a 4-fold site of Si, with 3 Si at 1.82 Å.", "energy_eV": {"HSE06": 255.133}, "of_which_Kumagai_Oba_correction_eV": 0.124, "nearest_atoms": ["N 0.00 0.00 0.00", "Si 1.44 0.78 0.79", "Si -0.79 0.78 -1.44", "Si -0.78 -1.45 0.78", "Si 1.76 -1.78 -1.76", "Si 0.40 2.27 2.28", "Si -2.28 2.27 -0.40", "Si -2.28 -0.42 2.28"], "next_state_found": {"method": "HSE06", "higher_by_eV": {"HSE06": 0.42}, "net_spin_μB": 0, "structure": "One N lies on a 4-fold site of Si, with 4 Si at 1.99 to 2.03 Å."}}], "search": {"charges_tried": [-3, -2, -1, 0, 1, 2, 3], "r2SCAN_relaxations_in_the_small_cell": 349, "r2SCAN_relaxations_in_the_main_cell": 23, "HSE06_relaxations": 8}, "host_crystal": {"lattice": "relaxed in r²SCAN", "primitive_cell_Å": ["0.0000 2.7221 -2.7221", "-2.7221 -2.7221 0.0000", "0.0000 2.7221 2.7221"], "atoms_Å": ["Si -2.0415 0.6805 -2.0416", "Si -0.6805 2.0416 2.0416"], "static_permittivity_in_r2SCAN_xx_yy_zz": [11.7, 11.7, 11.7], "supercells": {"small": {"atoms": 64, "nearest_image_Å": 10.9}, "main": {"atoms": 216, "nearest_image_Å": 16.3, "matrix": [[-3, -6, -3], [-3, 0, 3], [-3, 0, -3]], "k_point": [0.23, -0.23, -0.25]}, "large": {"atoms": 512, "nearest_image_Å": 21.8}}}, "run_times": ["search of many r²SCAN relaxations, four at a time, in the small cell, 7 runs (64 atoms): 279 to 850 s each on 16 vCPUs (AMD EPYC).", "r²SCAN relaxation, in the main cell, 24 runs: 70 to 274 s each on 8 vCPUs (AMD EPYC).", "HSE06 band edges, in the primitive cell (2 atoms): 7 s on 32 vCPUs (AMD EPYC).", "r²SCAN band edges, in the primitive cell, 2 runs (2 atoms): 6 to 14 s each on 32 vCPUs (AMD EPYC).", "HSE06 relaxation, in the main cell, 9 runs: 7 to 17 s each on one H100.", "r²SCAN single point, in the main cell on 2×2×2 k-points, 15 runs: 87 to 332 s each on 16 vCPUs (AMD EPYC).", "r²SCAN single point, in the main cell, 5 runs: 50 to 119 s each on 8 vCPUs (AMD EPYC).", "r²SCAN relaxation, in the large cell: 113 s on 32 vCPUs (AMD EPYC).", "r²SCAN relaxation, in the large cell, 3 runs: 9 to 14 s each on one H100."]}